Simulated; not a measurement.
{"formula": "BaMgIn2", "space_group": "R-3m", "property": "plasma frequency and Fermi velocity", "method": {"name": "r²SCAN", "program": "The DFT code and BoltzTraP2 26.3.1", "known_error": "In our tests on 28 metals, its plasma frequencies missed the measured ones by 13% in the median and were mostly too high, most of all in the magnets Fe and FeSn, at 1.7 and 2.6 times the measured."}, "notes": ["BoltzTraP2 interpolated the bands from 512 irreducible k-points. The sums over the Fermi surface are at 300 K, without spin–orbit coupling. The plasma frequency is Drude's, unscreened. All electrons are taken to have one mean free path λ, which isn't calculated. Correlations that make electrons heavier are left out."], "values": {"plasma_frequency_eV": 3.14, "rms_fermi_velocity_1e5_m_per_s": 4.92, "resistivity_times_mean_free_path_1e-16_ohm_m2": 26.6, "lowest_plasma_frequency_eV": 2.8, "highest_plasma_frequency_eV": 3.3, "resistivity_times_mean_free_path_along_best_axis_1e-16_ohm_m2": 25.6, "resistivity_times_mean_free_path_along_worst_axis_1e-16_ohm_m2": 28.7}, "structure": {"cell": {"a": 4.92, "c": 18.821}, "sites": [["Ba", "3a", 0, 0, 0], ["Mg", "3b", 0, 0, 0.5], ["In", "6c", 0, 0, 0.2115]], "relaxed_in": "r²SCAN", "starting_structure": "a calculated one from the Alexandria database"}, "ground_state": {"method": "r²SCAN", "program": "dft", "energy_above_hull_meV_per_atom": 82, "magnetic_order": "none"}, "notes_on_the_results": {"notes": ["The plasma frequency is 3.30 eV in the ab plane and 2.80 along c, with a root mean square of 3.14. On their own k-mesh, these sums have 0.51 states per eV and atom at the Fermi level.", "The resistivity times λ is 25.6 × 10⁻¹⁶ Ω m² in the ab plane and 28.7 along c, with a harmonic mean of 26.6."]}, "run_times": {"this_property": ["r²SCAN single point with band energies, 4 runs (4 atoms, 320 k-points): from 8 s (bands at 72 k-points) to 13 s (bands at 320 k-points) on 4 vCPUs (AMD EPYC), summing to 44 s.", "r²SCAN single point with band energies (4 atoms, 320 k-points, bands at 512 k-points): 7 s on 16 vCPUs (Intel Xeon).", "BoltzTraP2, band interpolation and Boltzmann transport, 3 runs (4 atoms, 4 bands): from 8 s (72 irreducible k-points) to 11 s (512 irreducible k-points) on 4 vCPUs (AMD EPYC), summing to 27 s.", "Together these used 6.6 vCPU-minutes."]}}